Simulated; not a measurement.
{"formula": "Y3Pd5", "space_group": "Cmcm", "property": "surface energy and work function", "of": {"face": "(1 1 0)", "termination": "half a plane of Pd, with Y at 0.67 Å beneath it as cut"}, "method": {"name": "r²SCAN on a slab", "program": "dft", "known_error": "In our r²SCAN tests, work functions were 0.2 eV too low on average and up to 0.7 (37 faces of 16 crystals), and five elements' mean surface energies within 21% of measurement; compounds' are untested."}, "notes": ["The surface stress is rough: in our test on one face of a metal, it went from 0.8 to 1.9 N/m with the mesh and the thickness.", "The cut leaves half of one plane on each side, and a face that ends in a whole plane can have very different values.", "The cut breaks 25.1 Y–Pd (2.93 to 3.17 Å), 14.3 Pd–Pd (2.76 to 2.82 Å) and 3.6 Y–Y (3.67 Å) bonds per nm², for the two new faces together.", "The slab is bare and stoichiometric. A learned potential (PET-OMat) chose its cut and starting positions, from which r²SCAN relaxed it. A reconstruction may have been missed, and no other thickness was tried."], "values": {"surface_energy_J_per_m2": 1.3, "work_function_eV": 3.67, "tensile_surface_stress_averaged_over_directions_N_per_m": 0.9, "outer_atoms_move_out_from_slab_middle_A": {"Pd": -0.51}}, "structure": {"cell": {"a": 9.173, "b": 7.137, "c": 9.598}, "sites": [["Y", "4c", 0, 0.1212, 0.25], ["Y", "8e", 0.2975, 0, 0], ["Pd", "4c", 0, 0.5199, 0.25], ["Pd", "8f", 0, 0.1865, 0.548], ["Pd", "8g", 0.2221, 0.7806, 0.25]], "relaxed_in": "r²SCAN", "starting_structure": "a calculated one from the Open Quantum Materials Database", "slab": {"atoms": 32, "thickness_A": 11.3, "surface_cell": {"a": 5.81, "b": 9.6, "gamma": 90.0}}}, "ground_state": {"method": "r²SCAN", "program": "dft", "energy_above_hull_meV_per_atom": 0, "magnetic_order": "none"}, "notes_on_the_results": {"notes": ["Another cut of this face gives 1.38 J/m²."]}, "run_times": {"this_property": ["The learned potential PET-OMat, first guess at the structure, which DFT may not use (16 atoms): 15 s on 4 vCPUs (AMD EPYC).", "The learned potential PET-OMat, screening and relaxations of candidate slabs, 3 runs (at most 112 atoms): from 56 s (1 face) to 3.9 min (12 faces) on 16 vCPUs, summing to 6.1 min.", "r²SCAN relaxation in a fixed cell, 5 runs (cell with vacuum): from 70 s (32 atoms, 49 k-points, 4 steps) to 5.5 min (48 atoms, 28 k-points, 8 steps) on 16 vCPUs (Intel Xeon), summing to 13 min.", "r²SCAN single point, 4 runs: from 99 s (16 atoms, 700 k-points) to 4.7 min (16 atoms, 720 k-points) on 4 vCPUs, summing to 13 min.", "r²SCAN single point, 4 runs (cell with vacuum): from 61 s (32 atoms, 60 k-points) to 2.6 min (48 atoms, 50 k-points) on 16 vCPUs, summing to 7.4 min.", "Together these used 8.0 vCPU-hours.", "These runs were for 5 cuts of its faces together."]}}